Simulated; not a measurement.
{"formula": "NaBiMnF6", "space_group": "P-31c", "property": "electric field gradients and quadrupole couplings", "method": {"name": "r²SCAN+U (U = 1.7 eV on Mn)", "program": "dft", "known_error": "In our tests on 74 crystals, none a known magnet or with a U, 83 quadrupole couplings lay typically 10% from the measured ones, but small ones can be far off, and in four salts with nearly degenerate d orbitals Fe's Mössbauer splittings were mostly 1.6 to 3 times too large."}, "notes": ["The gradients are for atoms at rest. Vzz is the tensor's principal value of largest size. A coupling is the size of eQVzz/h, for the isotope's tabulated quadrupole moment Q (Stone, IAEA, INDC(NDS)-0833, 2021, and for Bi arXiv:2503.19488). The gradients are calculated with harder PAW data than usual, which can change the gradients at elements other than Bi by about a tenth.", "Spin–orbit coupling is left out, which can move the gradients at and beside Bi. In our tests it moved some heavy elements' by next to nothing, and Bi's in Bi₂Se₃ by over half.", "The gradients are those of the magnetic state, whose order, uneven filling of the orbitals or slight distortion can give a site a gradient or an asymmetry that the structure's symmetry forbids. Where it makes a site's atoms differ, the largest is given. An NQR line leaves out the hyperfine field of that order, which would split it.", "The remaining notes are on the crystal's structure and ground state.", "In our tests on five chlorides and bromides, the gap in r²SCAN with a U was up to 1.5 eV too narrow. We have tested no fluoride, whose gap may be several eV too narrow.", "With spin–orbit coupling a gap in r²SCAN+U is usually too narrow, so it needn't be nearer the real one than the gap without.", "r²SCAN+U can choose the wrong magnetic order, or give one to a crystal that really has none."], "caution": "The crystal's structure or ground state is in some doubt; see the notes after the results.", "structure": {"cell": {"a": 5.575, "c": 9.912}, "sites": [["Na", "2c", "1/3", "2/3", 0.25], ["Bi", "2b", 0, 0, 0], ["Mn", "2d", "2/3", "1/3", 0.25], ["F", "12i", 0.0211, 0.3453, 0.6324]], "relaxed_in": "r²SCAN+U (U = 1.7 eV on Mn)", "starting_structure": "a calculated one from the Alexandria database"}, "values": {"sites": {"Na": {"Vzz_1e21_V_per_m2": 0.31, "asymmetry": 0.0, "isotope": "23Na", "quadrupole_coupling_size_MHz": 0.787, "highest_NQR_line_MHz": 0.393}, "Bi": {"Vzz_1e21_V_per_m2": -0.8, "asymmetry": 0.14, "Vzz_axis": "along c", "isotope": "209Bi", "quadrupole_coupling_size_MHz": 8.2, "highest_NQR_line_MHz": 1.36}, "Mn": {"Vzz_1e21_V_per_m2": 0.64, "asymmetry": 0.0, "isotope": "55Mn", "quadrupole_coupling_size_MHz": 5.08, "highest_NQR_line_MHz": 1.53}, "F": {"Vzz_1e21_V_per_m2": 6.67, "asymmetry": 0.47}}}, "ground_state": {"method": "r²SCAN+U", "program": "dft", "energy_above_hull_meV_per_atom": 41, "magnetic_order": "antiferromagnetic"}, "notes_on_the_results": {"notes": ["Among the atoms of Bi, Vzz lies along 2 different directions.", "By Löwdin's projections, Bi's p orbital along the axis of Vzz holds 0.41 electrons, and the two across it 0.40 each on average. These counts move charge from anions to cations, so they compare only between sites with like neighbours, and to about 0.03 electron. In our tests an imbalance of under 0.2 electron followed the gradient poorly.", "The remaining notes are on the crystal's structure and ground state.", "The ground state's band edges weren't searched for again with spin–orbit coupling, so its gap with that may be too wide."]}, "run_times": {"this_property": ["r²SCAN+U single point with electric field gradients (36 atoms, 96 k-points, spin-polarised, 800 eV cutoff): 6.6 min on 16 vCPUs (Intel Xeon).", "r²SCAN+U single point (36 atoms, 96 k-points, spin-polarised): 2.8 min on 16 vCPUs (Intel Xeon).", "Together these used 2.5 vCPU-hours."]}}